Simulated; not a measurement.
{"formula": "KNd(SO4)2·H2O", "space_group": "P2_1/c", "property": "band gap under pressure", "method": {"name": "r²SCAN, from cells of slightly less and more volume with the shape and atoms relaxed, at 0 K", "program": "our DFT code", "known_error": "In our tests of r²SCAN on nine mostly stiff crystals without moments, the gap's dE/d ln V was on average 1.0 eV from the measured one and its dE/dP 7 meV per GPa, though a soft crystal's error per GPa can be many times that; none of those tests used our PAW files with 4f in the core."}, "notes": ["With 4f held in the core, the band edges are those of the other electrons, and the real crystal may have a 4f level between them.", "The remaining notes are on the crystal's structure and ground state.", "Nd is calculated as trivalent, with its 4f electrons held in the core, so their moment and levels are left out. Its PAW file is pslibrary's, regenerated with an added f projector that was set by agreement with VASP.", "The gap in r²SCAN is usually too narrow, but the 4f levels that are left out, above all Pr's and Tb's, can really lie inside a wide gap, and make the real one narrower still."], "structure": {"cell": {"a": 10.061, "b": 8.497, "c": 10.285, "beta": 118.18}, "sites": [["K", "4e", 0.2149, 0.1845, 0.1907], ["Nd", "4e", 0.2653, 0.6602, 0.0363], ["H", "4e", 0.2734, 0.5147, 0.4254], ["H", "4e", 0.4015, 0.4937, 0.5868], ["S", "4e", 0.0467, 0.6313, 0.1771], ["S", "4e", 0.4822, 0.687, 0.8923], ["O", "4e", 0.0483, 0.746, 0.0688], ["O", "4e", 0.0668, 0.7112, 0.3122], ["O", "4e", 0.0994, 0.049, 0.3868], ["O", "4e", 0.1743, 0.5211, 0.2113], ["O", "4e", 0.3027, 0.5412, 0.5278], ["O", "4e", 0.3329, 0.6082, 0.8333], ["O", "4e", 0.4036, 0.0831, 0.6128], ["O", "4e", 0.4671, 0.6742, 0.2983], ["O", "4e", 0.4755, 0.2634, 0.9555]], "relaxed_in": "r²SCAN", "starting_structure": "a calculated one from the Materials Project"}, "values": {"gap_slope_with_pressure_meV_per_GPa": 136, "gap_slope_with_log_volume_eV": -4.49, "least_direct_gap_slope_with_log_volume_eV": -4.51, "hydrostatic_bulk_modulus_GPa": 33.0}, "ground_state": {"method": "r²SCAN", "program": "our DFT code", "energy_above_hull_meV_per_atom": 2, "band_gap_eV": 6.37, "magnetic_order_without_4f_moments": "none"}, "notes_on_the_results": {"notes": ["With 2% less and more volume (steps of 0.02 in ln V), and the shape and atoms relaxed, the pressure changes by +0.70 and −0.62 GPa, which is a bulk modulus of 33.0 GPa. Each 1% of volume changes a by 0.10%, b by 0.70% and c by 0.32%, and the angles too.", "The r²SCAN gap changes by +87 meV when squeezed and by −93 meV when stretched, so dE/d ln V is −4.49 eV and dE/dP is 136.0 meV per GPa.", "The least direct gap changes by +88 meV when squeezed and by −93 meV when stretched, so its dE/d ln V is −4.51 eV and its dE/dP is 136.7 meV per GPa."]}, "run_times": {"this_property": ["Our DFT code, r²SCAN relaxation in a fixed cell, 7 runs (60 atoms, 60 k-points): from 57 s (4 steps) to 3.0 min (6 steps) on 16 vCPUs, summing to 12 min.", "Our DFT code, r²SCAN single point with band energies, 3 runs (60 atoms, 16 k-points, bands at 41 k-points): 20 to 37 s each on 16 vCPUs, summing to 92 s.", "Together these used 3.7 vCPU-hours."]}}